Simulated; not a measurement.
{"formula": "KTl(SeH)2", "space_group": "I4/m", "property": "refractive index and optical absorption", "method": {"name": "r²SCAN by independent particles, moved to HSE06's gap, without excitons, local fields, phonons or spin–orbit coupling", "program": "dft", "known_error": "In our tests on 54 crystals with direct gaps over 1.2 eV, it missed the refractive index measured below the gap by 3% on average, while Abbe numbers were about a quarter too high, and absorption near the edge was often only half the measured."}, "notes": ["If p, d or f levels of Tl form a band edge, spin–orbit coupling mixes them, which can brighten a weak or forbidden transition, though not one that parity forbids, and can shrink the spread between polarisations.", "The onsets share the error of HSE06's gap. In our tests on 56 compounds of Tl, Pb or Bi, HSE06 without spin–orbit coupling missed the measured gap by 0.5 eV on average, and was usually too wide.", "Coordinates of k are in the reciprocal axes of the conventional cell.", "The remaining notes are on the crystal's structure and ground state.", "The gap in r²SCAN is typically 20 to 30% too narrow, by our tests.", "With spin–orbit coupling a gap in r²SCAN is usually too narrow, so it needn't be nearer the real one than the gap without."], "caution": "Some of these results are doubtful; see the notes after them.", "values": {"refractive_index_at_long_wavelengths": 2.31, "electronic_permittivity": 5.34, "refractive_index_at_589_nm": 2.51, "refractive_index_at_589_nm_by_polarisation": {"across c": 2.54, "along c": 2.45}, "birefringence_at_long_wavelengths": 0.09, "birefringence_at_589_nm": 0.097, "abbe_number": null, "onset_of_direct_absorption_at_1_per_μm_eV": 2.83, "onset_above_band_gap_eV": 0.38, "onset_of_direct_absorption_at_10_per_μm_eV": 3.35, "direct_absorption_at_589_nm_per_μm": 0, "efficiency_of_an_ideal_solar_cell_0.5_μm_thick_by_direct_absorption_percent": 6.9}, "structure": {"cell": {"a": 7.904, "c": 8.962}, "sites": [["K", "4d", 0, 0.5, 0.25], ["Tl", "4e", 0, 0, 0.2202], ["H", "8h", 0.2513, 0.3965, 0], ["Se", "8h", 0.209, 0.7432, 0]], "relaxed_in": "r²SCAN", "starting_structure": "a calculated one, made by putting other elements into a structure from the Materials Project or the Crystallography Open Database and relaxing it with the learned potential PET-OMat"}, "ground_state": {"method": "r²SCAN", "program": "dft", "energy_above_hull_meV_per_atom": 12, "magnetic_order": "none"}, "notes_on_the_results": {"notes": ["Every transition is moved up by 0.31 eV, which makes the least direct gap 2.44 eV, as in HSE06. That is also its band gap.", "The transition across r²SCAN's least direct gap, at the zone-boundary point k = (0, 0, 1), is forbidden or nearly so: its Kane energy 2|p|²/m is under 0.01 eV. The first transition at that point whose mean Kane energy is 1 eV or more lies 0.18 eV higher.", "Direct absorption that is under 1 per μm, but can still matter in a thick piece, begins at the least direct gap of 2.44 eV.", "Some polarisation reaches 1 per μm at 2.64 eV, and at 3.04 eV all of them do, a spread of 0.40 eV. By axis, it is first reached at 3.04 eV across c and 2.64 eV along c.", "Up to 9 eV, the mean ε₂, smoothed by 0.1 eV, has a peak of 10 at 4.0 eV.", "The mean index rises by 0.2026 from 656 to 486 nm, for an Abbe number of 7.5, which doesn't count, since the crystal absorbs at or near those wavelengths.", "Sunlight (AM1.5G) offers 7.0 mA/cm² above the band gap of 2.44 eV, of which a film 500 nm thick on a mirror, with no reflection at its front, absorbs 3.5. With only the radiative loss of a perfect absorber with that gap, a film's efficiency would be 6.9%.", "Spin–orbit coupling, which is left out, narrows the least direct gap by 0.24 eV, and may move the onsets by as much."]}, "run_times": {"this_property": ["HSE06 single point with band energies (12 atoms, 32 k-points, bands at 1 k-point): 15 s on 16 vCPUs (Intel Xeon).", "r²SCAN single point with independent-particle optics (12 atoms, 4×4×4 k-mesh, 109 bands, k·p interpolation between the k-points): 37 s on 4 vCPUs (Intel Xeon).", "r²SCAN single point with independent-particle optics (12 atoms, 4×4×4 k-mesh, 1 k-point for the optics, 21 empty bands): 13 s on 4 vCPUs (Intel Xeon).", "Together these used 7.3 vCPU-minutes."]}}